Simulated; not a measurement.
{"formula": "Pd12PtAu3", "space_group": "P4/mmm", "property": "magnetic moments under pressure", "method": {"name": "r²SCAN, from cells of slightly less and more volume with the shape and atoms relaxed, at 0 K", "program": "dft", "known_error": "In our tests of r²SCAN on three strongly magnetic metals, the net moment's fall with pressure was within 12% of the measured one in two of them, but three times too small in YFe₂, and in 29 crystals whose d ln m/d ln V was 1 or more, another meta-GGA found no magnetic order in half, and typically differed by a factor of two in the rest."}, "notes": ["The values leave out spin–orbit coupling.", "The remaining notes are on the crystal's structure and ground state.", "The magnetic orders were compared without spin–orbit coupling, which is strong on Pt, and can change which is lowest."], "caution": "The crystal's structure or ground state is in some doubt; see the notes after the results.", "values": {"log_moment_slope_with_log_volume": 2.23, "hydrostatic_bulk_modulus_GPa": 180}, "structure": {"cell": {"a": 3.956, "c": 15.786}, "sites": [["Pd", "1a", 0, 0, 0], ["Pd", "1b", 0, 0, 0.5], ["Pd", "2g", 0, 0, 0.2485], ["Pd", "4i", 0, 0.5, 0.1219], ["Pd", "4i", 0, 0.5, 0.3741], ["Pt", "1c", 0.5, 0.5, 0], ["Au", "1d", 0.5, 0.5, 0.5], ["Au", "2h", 0.5, 0.5, 0.2479]], "relaxed_in": "r²SCAN", "starting_structure": "a calculated one from the Alexandria database"}, "ground_state": {"method": "r²SCAN", "program": "dft", "energy_above_hull_meV_per_atom": 4, "magnetic_order": "ferromagnetic"}, "notes_on_the_results": {"notes": ["With 2% less and more volume (steps of 0.02 in ln V), and the shape and atoms relaxed, in the same magnetic order, the pressure changes by +3.81 and −3.41 GPa, which is a bulk modulus of 180 GPa. Each 1% of volume changes a by 0.33% and c by 0.34%.", "The integral of the spin density's size, which is 0.27 μB per atom, changes by −4.94% when squeezed and by +3.97% when stretched, so d ln m/d ln V is 2.23. The net moment changes by −0.178 and +0.139 μB per formula unit.", "The remaining notes are on the crystal's structure and ground state.", "DFT often gives a metal weak moments that the real one lacks, so this one's may not be real."]}, "run_times": {"this_property": ["r²SCAN relaxation in a fixed cell, 7 runs (16 atoms, 392 k-points, spin-polarised): from 32 s (1 step) to 2.4 min (2 steps) on 16 vCPUs (Intel Xeon), summing to 9.1 min."]}}